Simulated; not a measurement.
{"formula": "V5O9", "space_group": "P-1", "property": "the paramagnet's gap, local moments and mass enhancement, from its d electrons' repulsion", "method": {"name": "DFT+DMFT, starting from the crystal as relaxed in r²SCAN+U (U = 1 eV on V)", "program": "w2dynamics 1.1.5; Quantum ESPRESSO 7.5; TRIQS 4.0.2", "settings": {"double_counting": "following", "bands": "pbesol", "kelvin": 600, "anion_u": true}, "run_in": "PBEsol+DMFT at 600 K", "in_general": "Dynamical mean-field theory solves open d shells' density–density repulsion by quantum Monte Carlo, without magnetic order, spin–orbit coupling or correlations between atoms. It starts from DFT, with a fixed U lowering anions' p levels. U is from linear response (±0.5 eV), and J 70% of the atom's. Gaps are mostly within 1 eV of measurement (Fe₂O₃'s is nearly doubled), γ within about threefold. Some Mott insulators stay metallic. This calculation starts from PBEsol's bands. In our tests its gaps on r²SCAN's and PBEsol's bands differed by up to about 0.8 eV, either way. On r²SCAN's its γ was lower in 9 of 10 metals, typically by 15%, and so further below measurement in 8. On r²SCAN's bands over a third of the high-spin oxides of Mn, Fe and Co didn't settle, and so got no values. On PBEsol's, the fluoride MnF₂'s gap is 2 to 4 eV too narrow. Quantum ESPRESSO gives the bands and U. TRIQS gives the orbitals and lattice sums, and w2dynamics the Monte Carlo, which TRIQS repeats. Our own scripts run the loop, fit the self-energy, and derive gaps, masses and γ."}, "values": {"paramagnet's_state_by_DMFT_(insulator_semimetal_bad_metal_damped_metal_or_Fermi_liquid)": null, "paramagnet's_gap_by_DMFT_in_eV": null, "magnetic_ions'_share_of_the_states_at_the_poorer_edge_of_the_gap_by_DMFT_taken_as_0_if_there_is_no_gap_or_a_wide_band_sets_it_in_%": null, "mass_enhancement_by_DMFT": null, "electronic_heat_capacity_coefficient_γ_by_DMFT_per_formula_unit_in_mJ/(mol_K²)": null, "paramagnet's_largest_lasting_local_moment_along_one_axis_by_DMFT_in_μB": null, "largest_instantaneous_local_moment_along_one_axis_by_DMFT_in_μB": null}, "structure": {"cell": {"a": 5.5, "b": 6.962, "c": 8.405, "alpha": 70.55, "beta": 74.75, "gamma": 71.83}, "sites": [["V", "1a", 0, 0, 0], ["V", "1c", 0, 0.5, 0], ["V", "2i", 0.2659, 0.1832, 0.5754], ["V", "2i", 0.2781, 0.6776, 0.5833], ["V", "2i", 0.3599, 0.6634, 0.1962], ["V", "2i", 0.3594, 0.1449, 0.2125], ["O", "2i", 0.0281, 0.688, 0.756], ["O", "2i", 0.0636, 0.7022, 0.4194], ["O", "2i", 0.0907, 0.696, 0.0789], ["O", "2i", 0.2526, 0.9631, 0.136], ["O", "2i", 0.2873, 0.9961, 0.7942], ["O", "2i", 0.3113, 0.9643, 0.4647], ["O", "2i", 0.3718, 0.3498, 0.9772], ["O", "2i", 0.4087, 0.3488, 0.3269], ["O", "2i", 0.419, 0.3679, 0.633]], "relaxed_in": "r²SCAN+U (U = 1 eV on V)", "starting_structure": "a measured one from the Crystallography Open Database"}, "notes_on_the_results": {"notes": ["DFT+DMFT of the paramagnet at 600 K, by w2dynamics and TRIQS on Quantum ESPRESSO's PBEsol bands without spin. The p levels are lowered by a fixed U, from linear response in other compounds: 8 eV on O. The d shells have U from linear response and J at 70% of the free atom's: 5.9 and 0.64 eV for V1; 5.9 and 0.64 eV for V2; 6.0 and 0.64 eV for V3; 6.0 and 0.64 eV for V4; 6.0 and 0.64 eV for V5; 5.9 and 0.64 eV for V6. A first loop didn't settle, and this is a second with other random numbers.", "The loop did not settle: its occupations or self-energy were still changing after 48 iterations. That happens close to a Mott transition or a change of spin state, and in a lightly doped Mott insulator. The state and numbers below are only those of its last iterations, and don't count as results.", "The paramagnet is an insulator, with a gap of 0.7 eV, where the bands have none. In their nearest 0.5 eV, the main bodies of states are 1% V1 d, 22% V2 d, 1% V3 d, 1% V4 d, 41% V5 d and 12% V6 d on the filled side and 12% V1 d, 7% V2 d, 39% V3 d, 31% V4 d, 2% V5 d and 2% V6 d on the empty one.", "The sites of V have unlike valences. A gap between such sites probably comes out too wide here, as that of charge-ordered Fe₃O₄ does on PBEsol's bands, at 3.7 eV.", "The ground state has only 1.1 μB on V5 and 1.4 μB on V6, so its atoms were relaxed for a lower spin state than this one. Either may be wrong: the anions' U favours high spins, and on PBEsol's bands gives one to the low-spin LiCoO₂. Charge has moved from one kind of d shell to another, further than the density would allow if it were recalculated. So the numbers here are in doubt, and none counts as a result.", "V1's d shell holds 1.44 electrons with its share of the bonds (2.88 in the bands), and that number fluctuates by ±0.87. Electrons in each orbital, lowest level first (x and y lie about along the site's four shortest bonds): t₂g 0.22; t₂g 0.20; t₂g 0.21; eg (dz²) 0.39; eg (dx²−y²) 0.42.", "V1's moment is 1.14 μB at any instant, as a root mean square along one axis, and 0.00 μB of that lasts rather than being screened. Its d states peak at about +1.0 and +3.4 eV from the middle of the gap.", "V2's d shell holds 3.03 electrons with its share of the bonds (2.93 in the bands), and that number fluctuates by ±0.81. Electrons in each orbital, lowest level first: t₂g 1.03; t₂g 1.01; t₂g 0.27; eg 0.32; eg 0.41.", "V2's moment is 2.18 μB at any instant, as a root mean square along one axis, and 1.92 μB of that lasts rather than being screened. Its d states peak at about −6.0, −1.0, +1.7 and +3.7 eV from the middle of the gap.", "V3's d shell holds 1.54 electrons with its share of the bonds (2.89 in the bands), and that number fluctuates by ±0.88. Electrons in each orbital, lowest level first (x lies along a, and z at right angles to a and b): mixed 0.20; dxz 0.25; mixed 0.29; mixed 0.39; mixed 0.40.", "V3's moment is 1.18 μB at any instant, as a root mean square along one axis, and 0.04 μB of that lasts rather than being screened. Its d states peak at about +0.9 and +2.8 eV from the middle of the gap.", "V4's d shell holds 1.51 electrons with its share of the bonds (2.90 in the bands), and that number fluctuates by ±0.88. Electrons in each orbital, lowest level first: 0.17; 0.25; 0.31; 0.37; 0.41.", "V4's moment is 1.17 μB at any instant, as a root mean square along one axis, and 0.00 μB of that lasts rather than being screened. Its d states peak at about +0.9 and +3.1 eV from the middle of the gap.", "V5's d shell holds 3.90 electrons with its share of the bonds (2.89 in the bands), and that number fluctuates by ±0.79. Electrons in each orbital, lowest level first: t₂g 1.03; t₂g 1.06; t₂g 1.05; eg 0.39; eg 0.38.", "V5's moment is 2.96 μB at any instant, as a root mean square along one axis, and 2.78 μB of that lasts rather than being screened. Its d states peak at about −5.9, −1.2 and +2.3 eV from the middle of the gap.", "V6's d shell holds 3.82 electrons with its share of the bonds (2.93 in the bands), and that number fluctuates by ±0.76. Electrons in each orbital, lowest level first: t₂g 1.03; t₂g 1.04; t₂g 1.03; eg 0.34; eg 0.36.", "V6's moment is 2.98 μB at any instant, as a root mean square along one axis, and 2.83 μB of that lasts rather than being screened. Its d states peak at about −6.0, −1.3 and +2.2 eV from the middle of the gap. Peaks that lie over 1 eV away are rough, and may merge. A broad band may give none, though it holds many states. The gap is found from a self-energy that is continued from imaginary frequencies, so gaps that differ by under about 0.4 eV may differ only by noise."]}, "run_times": {"this_calculation": ["Quantum ESPRESSO, DFPT@PBEsol linear-response Hubbard U with its ground state (28 atoms, 6 perturbed atoms, coarse k- and q-meshes): 2.5 h on 16 vCPUs (AMD EPYC)."]}}